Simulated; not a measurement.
{"formula": "Sc4MgAu5", "space_group": "P4/mmm", "property": "plasma frequency and Fermi velocity", "method": {"name": "r²SCAN", "program": "The DFT code and BoltzTraP2 26.3.1", "known_error": "In our tests on 28 metals, its plasma frequencies missed the measured ones by 13% in the median and were mostly too high, most of all in the magnets Fe and FeSn, at 1.7 and 2.6 times the measured."}, "notes": ["BoltzTraP2 interpolated the bands from 720 irreducible k-points. The sums over the Fermi surface are at 300 K, without spin–orbit coupling. The plasma frequency is Drude's, unscreened. All electrons are taken to have one mean free path λ, which isn't calculated. Correlations that make electrons heavier are left out."], "values": {"plasma_frequency_eV": 5.22, "rms_fermi_velocity_1e5_m_per_s": 5.98, "resistivity_times_mean_free_path_1e-16_ohm_m2": 11.6, "lowest_plasma_frequency_eV": 4.82, "highest_plasma_frequency_eV": 5.41, "resistivity_times_mean_free_path_along_best_axis_1e-16_ohm_m2": 10.6, "resistivity_times_mean_free_path_along_worst_axis_1e-16_ohm_m2": 14.2}, "structure": {"cell": {"a": 3.363, "c": 16.853}, "sites": [["Sc", "2g", 0, 0, 0.1952], ["Sc", "2g", 0, 0, 0.3989], ["Mg", "1a", 0, 0, 0], ["Au", "1d", 0.5, 0.5, 0.5], ["Au", "2h", 0.5, 0.5, 0.0993], ["Au", "2h", 0.5, 0.5, 0.2985]], "relaxed_in": "r²SCAN", "starting_structure": "a calculated one from the Alexandria database"}, "ground_state": {"method": "r²SCAN", "program": "dft", "energy_above_hull_meV_per_atom": 17, "magnetic_order": "none"}, "notes_on_the_results": {"notes": ["The plasma frequency is 5.41 eV in the ab plane and 4.82 along c, with a root mean square of 5.22. On their own k-mesh, these sums have 0.56 states per eV and atom at the Fermi level.", "The resistivity times λ is 10.6 × 10⁻¹⁶ Ω m² in the ab plane and 14.2 along c, with a harmonic mean of 11.6."]}, "run_times": {"this_property": ["r²SCAN single point with band energies (10 atoms, 256 k-points, bands at 56 k-points): 20 s on 4 vCPUs (AMD EPYC).", "r²SCAN single point with band energies, 6 runs (10 atoms, 256 k-points): from 11 s (bands at 128 k-points) to 23 s (bands at 320 k-points) on 16 vCPUs (AMD EPYC), summing to 1.8 min.", "BoltzTraP2, band interpolation and Boltzmann transport, 4 runs (10 atoms, 9 bands): from 12 s (128 irreducible k-points) to 14 s (720 irreducible k-points) on 4 vCPUs (AMD EPYC), summing to 52 s.", "Together these used 33 vCPU-minutes."]}}